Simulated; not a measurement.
{"formula": "Sc2Te3", "space_group": "C2/m", "property": "effective masses", "method": {"name": "r²SCAN+rVV10 without spin–orbit coupling or phonons, as the bare bands' conductivity masses, averaged over each edge's carriers at 300 K", "program": "The DFT code and BoltzTraP2 26.3.1", "known_error": "In our tests against HSE06 with spin–orbit coupling, r²SCAN's mean masses were 8% off for the electrons of 12 semiconductors and 13% off for the holes of nine, which were mostly too light."}, "notes": ["A carrier's mass is the harmonic mean over directions.", "The distance to the next band is the least at one k-point, among the states within 0.1 eV of the edge.", "Spin–orbit coupling on its heavy atoms can change the masses markedly.", "Coordinates of k are in the reciprocal axes of the conventional cell.", "The remaining notes are on the crystal's structure and ground state.", "With spin–orbit coupling a gap in r²SCAN+rVV10 is usually too narrow, so it needn't be nearer the real one than the gap without."], "caution": "The crystal's structure or ground state is in some doubt; see the notes after the results.", "values": {"electron_mass_mₑ": 0.38, "electron_masses_by_direction_mₑ": {"at 4° from [101]": 0.33, "along b": 0.34, "at 4° from [10−1]": 0.55}, "electron_density_of_states_mass_mₑ": 0.79, "effective_density_of_conduction_states_at_300_K_per_cm3": 1.8e+19, "conduction_bottom_at": "zone-boundary point k = (0, 1, 0)", "distance_to_the_next_conduction_band_eV": 0.48, "hole_mass_mₑ": 0.31, "hole_masses_by_direction_mₑ": {"along a": 0.27, "along b": 0.29, "normal to the ab plane": 0.4}, "hole_density_of_states_mass_mₑ": 0.46, "effective_density_of_valence_states_at_300_K_per_cm3": 7.8e+18, "valence_top_at": "Γ", "distance_to_the_next_valence_band_eV": 0.0}, "structure": {"cell": {"a": 7.126, "b": 12.337, "c": 7.16, "beta": 109.52}, "sites": [["Sc", "2a", 0, 0, 0], ["Sc", "2d", 0, 0.5, 0.5], ["Sc", "4g", 0, 0.3355, 0], ["Te", "4i", 0.2483, 0, 0.7453], ["Te", "8j", 0.2491, 0.3336, 0.7496]], "relaxed_in": "r²SCAN+rVV10", "starting_structure": "a calculated one from the Alexandria database"}, "ground_state": {"method": "r²SCAN+rVV10", "program": "dft", "energy_above_hull_meV_per_atom": 0, "magnetic_order": "none"}, "notes_on_the_results": {"notes": ["The remaining notes are on the crystal's structure and ground state.", "In r²SCAN+rVV10, a gap as narrow as this crystal's is often half the real one, or less."]}, "run_times": {"this_property": ["r²SCAN+rVV10 single point with band energies, 6 runs (10 atoms, 84 k-points): from 9 s (bands at 60 k-points) to 24 s (bands at 320 k-points) on 16 vCPUs (AMD EPYC), summing to 1.7 min.", "BoltzTraP2, band interpolation and Boltzmann transport (10 atoms, 5 bands, 678 irreducible k-points): 35 s on 4 vCPUs (AMD EPYC).", "Together these used 29 vCPU-minutes."]}}